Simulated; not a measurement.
{"formula": "NaLi2Mn(CO3)(PO4)", "space_group": "P-1", "property": "effective masses", "method": {"name": "r²SCAN+U without spin–orbit coupling or phonons, as the bare bands' conductivity masses, averaged over each edge's carriers at 300 K", "program": "The DFT code and BoltzTraP2 26.3.1"}, "notes": ["A carrier's mass is the harmonic mean over directions.", "The distance to the next band is the least at one k-point, among the states within 0.1 eV of the edge.", "The moments are held in their order, which a real crystal may have lost at 300 K. Another order, even of nearly the same energy, can halve or double a heavy mass.", "Values are capped at 50 mₑ. A heavier mass is only rough, and the interpolation's noise can make it far too light.", "These masses can depend strongly on the U, and with the same U two codes differed by a quarter in one of our tests. Real carriers in such a crystal may hop as small polarons, which are left out.", "The remaining notes are on the crystal's structure and ground state.", "In our tests on oxides of divalent Mn or Ni, the gap in r²SCAN with a U was mostly too narrow, by up to 1.8 eV.", "r²SCAN+U can choose the wrong magnetic order, or give one to a crystal that really has none."], "caution": "Some of these results are doubtful; see the notes after them.", "structure": {"cell": {"a": 5.015, "b": 6.693, "c": 8.78, "alpha": 101.2, "beta": 91.25, "gamma": 91.98}, "sites": [["Na", "2i", 0.2349, 0.4559, 0.2218], ["Li", "2i", 0.1797, 0.1371, 0.8974], ["Li", "2i", 0.2977, 0.9057, 0.3049], ["Mn", "2i", 0.2895, 0.7728, 0.6433], ["C", "2i", 0.2865, 0.7792, 0.9784], ["P", "2i", 0.2093, 0.2596, 0.5795], ["O", "2i", 0.0997, 0.7384, 0.4233], ["O", "2i", 0.1286, 0.8244, 0.8703], ["O", "2i", 0.1786, 0.7547, 0.1056], ["O", "2i", 0.2953, 0.1967, 0.4087], ["O", "2i", 0.3045, 0.1041, 0.6767], ["O", "2i", 0.3276, 0.4687, 0.6561], ["O", "2i", 0.4656, 0.2357, 0.0436]], "relaxed_in": "r²SCAN+U (U = 1.7 eV on Mn)", "starting_structure": "a calculated one from the Alexandria database"}, "values": {"electron_mass_mₑ": 0.65, "electron_masses_by_direction_mₑ": {"at 32° from a": 0.59, "at 16° from [11−1]": 0.65, "at 22° from the normal to the ac plane": 0.74}, "electron_density_of_states_mass_mₑ": 0.64, "effective_density_of_conduction_states_at_300_K_per_cm3": 1.3e+19, "distance_to_the_next_conduction_band_of_its_spin_eV": 0.56, "hole_mass_mₑ": 17, "hole_masses_by_direction_mₑ": {"at 14° from b": 11, "at 12° from the normal to the ab plane": 13, "at 10° from a": "over 50"}, "hole_density_of_states_mass_mₑ": 11, "effective_density_of_valence_states_at_300_K_per_cm3": 9.4e+20, "distance_to_the_next_valence_band_of_its_spin_eV": 0.01}, "ground_state": {"method": "r²SCAN+U", "program": "dft", "energy_above_hull_meV_per_atom": 22, "magnetic_order": "antiferromagnetic"}, "notes_on_the_results": {"notes": ["Holes: 11.4 mₑ at 14° from b, 12.7 at 12° from the normal to the ab plane and 110 at 10° from a, with a harmonic mean of 17.1. Their density-of-states mass, with all bands and valleys, is 11.2 mₑ. At the edge's own wavevector, the next band of its spin lies 0.10 eV lower. Among the states within 0.1 eV of the edge, that vertical distance falls to about 0.01 eV.", "The magnetic cell is twice as large as the crystal's primitive cell. That folds the bands, so the next band can be the same one, brought from another wavevector."], "on_the_method": {"known_error": "We have no test on magnets or on bands as narrow as its holes', whose masses depend strongly on the functional and the U, and whose real carriers often hop as small polarons."}}, "run_times": {"this_property": ["r²SCAN+U single point with band energies, 5 runs (52 atoms, 80 k-points, spin-polarised): from 2.8 min (bands at 50 k-points) to 15 min (bands at 271 k-points) on 16 vCPUs (Intel Xeon), summing to 37 min.", "BoltzTraP2, band interpolation and Boltzmann transport (52 atoms, 6 bands, 493 irreducible k-points): 5 s on 4 vCPUs (Intel Xeon).", "Together these used 9.8 vCPU-hours."]}}